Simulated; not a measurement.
{"formula": "TeO2", "space_group": "P4_12_12", "property": "point defect", "of": {"defect": "interstitial Cu"}, "method": {"name": "HSE06 supercell at one k-point, with the atoms relaxed from where r²SCAN left them after a search in PBEsol, and corrected for its size, with r²SCAN's changes of energy in a larger supercell of 96 atoms", "program": "VASP 6.6.1, with our DFT code for the band gap and the permittivities, and pydefect 0.10.1 for the correction", "known_error": "This sort of defect wasn't checked systematically, but donors' levels deeper than 0.1 eV were 0.3 eV from measured ones on average, and anion vacancies' 0.5 eV; those tests had no larger supercell and no relaxation in the hybrid."}, "notes": ["Charges from +3 to −1 were calculated, in a supercell of 48 atoms whose images lie 9.7 Å apart. There, at one mean-value k-point, away from Γ, VASP relaxed 16 defect structures with PBEsol, and then, with r²SCAN, the best at each charge that the defect held. A relaxation stops, often at its first step in the second functional, once it is predicted to gain under 4 meV more in the first or 8 meV in the second, and that gain is counted. One that runs out of steps may have up to 50 meV left. The size correction (after Kumagai and Oba) uses a static permittivity of 20 to 24 by axis.", "VASP then relaxed the perfect cell and five of the defect's structures in HSE06, on the same lattice. The perfect cell's atoms moved by up to 0.02 Å, which gained 0.11 eV, and the defect's structures were given the same moves beforehand. The valence-band top is the perfect cell's highest level, moved by r²SCAN's step from its k-point to the true top, and the gap of 4.2 eV is HSE06's by our DFT code. These values leave out spin–orbit coupling, which narrows the ground state's gap by 0.09 eV.", "Where Cu has a partly filled d or f shell, its levels are less sure, since its starting structures and spins are r²SCAN's, and a hybrid too can misplace such a shell.", "Each charge's spin was chosen in PBEsol, at a k-point that splits degenerate levels, so a higher one may be the true one. Only the nearest neighbours are listed, so longer bonds may be left out.", "The remaining notes are on the crystal's structure and ground state.", "The gap in r²SCAN is typically 20 to 30% too narrow, by our tests."], "caution": "Some of these results are doubtful; see the notes after them.", "structure": {"cell": {"a": 4.845, "c": 7.704}, "sites": [["Te", "4a", 0.0299, 0.0299, 0], ["O", "8b", 0.1388, 0.262, 0.184]], "relaxed_in": "r²SCAN", "starting_structure": "a measured one from the Crystallography Open Database"}, "values": {"host_band_gap_eV": 4.16, "stable_charges": [2, 1, -1], "transition_levels": [{"charges": "+2/+1", "above_valence_band_eV": 1.5, "below_conduction_band_eV": 2.65}, {"charges": "+1/-1", "above_valence_band_eV": 2.83, "below_conduction_band_eV": 1.32}], "capture_of_a_carrier": {"charge_before": 2, "captures": "electron", "zero_phonon_line_eV": 2.65, "relaxation_energy_eV": 1.03, "mean_phonon_energy_meV": 53, "huang_rhys_factor": null, "classical_barrier_to_nonradiative_capture_eV": 0.65, "emission_peak_if_radiative_eV": 1.63, "emission_width_at_300_K_eV": 0.62}}, "ground_state": {"method": "r²SCAN", "program": "our DFT code", "energy_above_hull_meV_per_atom": 0, "magnetic_order": "none"}, "notes_on_the_results": {"notes": ["With r²SCAN, VASP also relaxed the states that are stable or nearly so in a larger supercell, of 96 atoms whose images lie 12.4 Å apart, and corrected them likewise. That changed their energies by +0.10 eV at +3, +0.02 eV at +2, −0.02 eV at +1, −0.16 eV at 0 and −0.09 eV at −1. HSE06 wasn't run in that cell, and its energies at those charges are given the same changes.", "As the Fermi level rises through the gap, the defect's charge goes from +2 to +1, then −1. (+2/+1) lies 1.50 eV above the valence-band top and 2.65 eV below the conduction-band bottom. (+1/−1) lies 2.83 eV above the valence-band top and 1.32 eV below the conduction-band bottom. It takes more than one electron at once (negative U), and there the charge 0 lies 0.67 eV higher.", "Counting from the valence-band top, the study from r²SCAN's energies, in the same gap, has (+3/+2) at 0.23 eV; (+2/+1) at 1.48 eV; (+1/−1) at 2.86 eV.", "At a charge of +1, it has 4 O at 2.03 to 2.25 Å. At a charge of +2, with one unpaired electron and 68% of the atoms' spin on one Cu, it has 3 O at 1.87 to 1.91 Å. At a charge of −1, it has 3 O at 2.04 to 2.23 Å and 1 Te at 2.37 Å, and 2 O atoms have moved 0.8 Å off their sites.", "The defect's own relaxation in HSE06 gained 0.04 eV at +3, 0.02 eV at +2, 0.02 eV at +1, 0.08 eV at 0 and 0.09 eV at −1.", "At a charge of +2 the defect can capture an electron from the conduction-band bottom, which frees 2.65 eV. The atoms then move, by 8.9 amu^½ Å in mass-weighted distance, and give 1.03 eV to phonons, so the emission peaks at 1.63 eV. Of that relaxation, 0.31 eV is the correction for the cell's size, mostly for the ions' polarisation beyond it. The motion and its forces are only those within the cell. By the forces that set off that motion, the phonons' mean energy is 53 meV, and so the Huang–Rhys factor is 19. That makes the band 0.55 eV wide at half its height in the cold, and 0.62 eV at 300 K. The two states' parabolas cross 0.65 eV up, which is the classical barrier to capture without light. Any error in HSE06's gap passes into these energies. Stiff modes rule the phonons' mean energy, and far softer ones the atoms' motion, so that Huang–Rhys factor can't be trusted. In our one test, HSE06 put the emission of C in GaN 0.6 eV too low.", "HSE06 often makes so wide a gap too narrow, by a few tenths of an eV or, in the widest, by over 2 eV, so levels may lie further from one edge or both than is given, and one just inside the true gap may be missed.", "Another form of this crystal is 1 meV per atom lower, so this one may be unstable to a distortion that this supercell can't hold."]}, "run_times": {"this_property": ["Our DFT code, r²SCAN single point (12 atoms, 75 k-points): 4 s on 4 vCPUs (AMD EPYC).", "Our DFT code, HSE06 single point with band energies (12 atoms, 32 k-points, bands at 2 k-points): 31 s on 16 vCPUs (Intel Xeon).", "Our DFT code, r²SCAN single point with band energies (12 atoms, 108 k-points, bands at 4 k-points): 9 s on 4 vCPUs (Intel Xeon).", "Our DFT code, r²SCAN DFPT Γ-point phonons, permittivity and Born charges with their ground state (12 atoms, 75 k-points, 75-point k-mesh for the density and further k-points of its own for the field's response): 18 s on 16 vCPUs (AMD EPYC).", "pydefect, finite-size charge corrections, 28 runs: 2 to 3 s each on 4 vCPUs (AMD EPYC), summing to 64 s.", "Its runs, timed or not, include those on the perfect crystal, and the semilocal search for the defect's structures."]}}